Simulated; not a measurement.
{"formula": "ScHfCoRu", "space_group": "P4mm", "property": "relaxed structure and formation energy", "method": {"name": "r²SCAN", "program": "dft", "known_error": "On magnetic metals in our tests, it missed measured formation enthalpies by 0.08 eV per atom and volumes by 2% on average. Its competing phases and elements may have used any of our builds. Put on one zero, their energies agreed within 0.13 meV per atom in nine of ten, but about one magnetic run in fifty ended in another state."}, "notes": ["A learned potential took the relaxation's first steps, and DFT finished it. No distortion of lower symmetry was looked for, except any that an order of spins or orbitals brings, so the crystal may be unstable against one.", "The values with spin–orbit coupling rest on a further run, with no atom moved and the spins started along c. All the others leave it out.", "The hull is built from a list of measured and predicted phases of these elements, in the same method. Most of those were relaxed by a learned potential and then loosely by DFT, which in a few left the potential's cell as it was.", "In our tests the cohesive energies of 22 transition metals missed by 0.4 eV per atom on average, and a compound carries its elements' errors in proportion.", "The states at the Fermi level are averaged over about 0.1 eV.", "Our list of phases has no other structure of this formula, so none was compared.", "r²SCAN puts the magnetic metals Cr, Fe and Co too low in energy beside many of their compounds, so one that has been made can seem unstable, most of all where that element is among its competing phases. In our tests, the formation energies of CoSb, Co₂P, Zr₂Co, HfCo₂, FeGe, FeSi and Cr₃Si lay about 0.1 to 0.2 eV per atom above measured ones, but those of Pt's alloys with Cr or Fe (CrPt₃, FePt, FePt₃ and Fe₃Pt) lay about as far below.", "r²SCAN can give a metal moments that are too large, or that the real one lacks, and can choose the wrong order."], "caution": "Some of these results are doubtful; see the notes after them.", "structure": {"cell": {"a": 3.202, "c": 6.313}, "sites": [["Sc", "1a", 0, 0, 0], ["Hf", "1a", 0, 0, 0.4962], ["Co", "1b", 0.5, 0.5, 0.2546], ["Ru", "1b", 0.5, 0.5, 0.742]], "relaxed_in": "r²SCAN", "before_relaxation": {"source": "a calculated one from the Alexandria database", "space_group": "P4mm", "cell": {"a": 3.202, "c": 6.301}, "sites": [["Sc", "1a", 0, 0, 0], ["Hf", "1a", 0, 0, 0.4904], ["Co", "1b", 0.5, 0.5, 0.2541], ["Ru", "1b", 0.5, 0.5, 0.7408]]}}, "values": {"formation_energy_eV_per_atom": -0.577, "energy_above_hull_meV_per_atom": 14, "cohesive_energy_eV_per_atom": 5.93, "band_gap_eV": 0.0, "states_at_fermi_level_per_eV_per_atom": 0.29, "unenhanced_sommerfeld_coefficient_mJ_per_K2_per_mol_of_atoms": 0.69, "density_g_per_cm3": 9.83, "volume_Å3_per_atom": 16.19, "magnetic_order": "antiferromagnetic", "kind_of_order_is_decided_in_this_method": false, "net_moment_μB_per_formula_unit": 0.0, "formation_energy_with_spin_orbit_eV_per_atom": -0.581, "band_gap_with_spin_orbit_eV": 0.0, "states_at_fermi_level_with_spin_orbit_per_eV_per_atom": 0.29, "dimensions_of_bonding": 3, "is_polar": true, "nearest_neighbours_Å": {"Hf–Co": 2.73, "Hf–Ru": 2.75, "Sc–Co": 2.78}, "neighbours": {"Sc": "4 Co at 2.78 Å, 4 Ru at 2.79 Å, 2 Hf at 3.13 and 3.18 Å and 4 Sc at 3.20 Å", "Hf": "4 Co at 2.73 Å, 4 Ru at 2.75 Å, 2 Sc at 3.13 and 3.18 Å and 4 Hf at 3.20 Å", "Co": "4 Hf at 2.73 Å, 4 Sc at 2.78 Å, 2 Ru at 3.08 and 3.24 Å and 4 Co at 3.20 Å", "Ru": "4 Hf at 2.75 Å, 4 Sc at 2.79 Å, 2 Co at 3.08 and 3.24 Å and 4 Ru at 3.20 Å"}, "lowest_mixture_of_other_formulas": [{"formula": "Sc3HfCo4", "space_group": "Pmmm", "share_of_atoms": 0.5, "formation_energy_eV_per_atom": -0.345, "structure_is_from": "Alexandria"}, {"formula": "ScHf3Ru4", "space_group": "Pmmm", "share_of_atoms": 0.5, "formation_energy_eV_per_atom": -0.836, "structure_is_from": "Alexandria"}], "energy_above_that_mixture_meV_per_atom": 14}, "notes_on_the_results": {"notes": ["The formation energy is relative to hcp Sc (ferromagnetic in r²SCAN, unlike the real metal; the moments lower that metal by about 40 meV per Sc atom), hcp Hf, ferromagnetic fcc Co (lower in r²SCAN than its usual form) and hcp Ru.", "The magnetic order is undecided, since the lowest states are too close to rank with confidence.", "Its electrons could fill whole bands, but these overlap the next by at least 1.03 eV."]}, "run_times": {"relaxation_and_ground_state": ["The learned potential PET-OMat, first guess at the structure, which DFT may not use (4 atoms): 8 s on 4 vCPUs (AMD EPYC).", "r²SCAN single point, 9 runs: from 7 s (4 atoms, 150 k-points, spin-polarised) to 30 s (8 atoms, 256 k-points, spin-polarised, light settings) on 4 vCPUs (AMD EPYC), summing to 2.6 min.", "r²SCAN single point, 2 runs (spin-polarised): 20 s (16 atoms, 128 k-points, light settings) and 23 s (8 atoms, 1,734 k-points) on 16 vCPUs (AMD EPYC).", "r²SCAN relaxation (4 atoms, 576 k-points, spin-polarised, 6 steps): 33 s on 4 vCPUs (AMD EPYC).", "r²SCAN relaxation, 3 runs (spin-polarised): from 12 s (8 atoms, 256 k-points, 4 steps) to 37 s (4 atoms, 3,468 k-points, 5 steps) on 16 vCPUs (AMD EPYC), summing to 76 s.", "r²SCAN single point with band energies (8 atoms, 1,734 k-points, bands at 168 k-points, spin-polarised): 37 s on 16 vCPUs (AMD EPYC).", "r²SCAN single point with density of states (8 atoms, 243 k-points, 1,944-point k-mesh for the density of states, spin-polarised): 17 s on 16 vCPUs (AMD EPYC).", "r²SCAN+SOC single point with density of states (8 atoms, 243 k-points, 1,944-point k-mesh for the density of states): 38 s on 16 vCPUs (AMD EPYC).", "Together these used 69 vCPU-minutes."]}}